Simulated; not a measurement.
{"formula": "LaSeS", "space_group": "P4/nmm", "property": "relaxed structure and formation energy", "method": {"name": "r²SCAN", "program": "dft", "known_error": "On compounds other than oxides and halides in our tests, it missed measured formation enthalpies by 0.06 eV per atom and volumes by 1.6% on average. Its competing phases and elements may have used one too. Put on one zero, their energies agreed within 0.13 meV per atom in nine of ten, but about one magnetic run in fifty ended in another state."}, "notes": ["A learned potential took the relaxation's first steps, and DFT finished it. No distortion of lower symmetry was looked for, except any that an order of spins or orbitals brings, so the crystal may be unstable against one.", "The hull is built from a list of measured and predicted phases of these elements, in the same method. Most of those were relaxed by a learned potential and then loosely by DFT, which in a few left the potential's cell as it was.", "The states at the Fermi level are averaged over about 0.1 eV.", "The formation energy is relative to double hcp La, trigonal Se and orthorhombic S₈."], "structure": {"origin_choice": 2, "cell": {"a": 4.145, "c": 8.463}, "sites": [["La", "2c", 0.25, 0.25, 0.2855], ["Se", "2a", 0.75, 0.25, 0], ["S", "2c", 0.25, 0.25, 0.6341]], "relaxed_in": "r²SCAN", "before_relaxation": {"source": "a calculated one from the Alexandria database", "space_group": "P4/nmm", "origin_choice": 2, "cell": {"a": 4.131, "c": 8.494}, "sites": [["La", "2c", 0.25, 0.25, 0.2874], ["Se", "2a", 0.75, 0.25, 0], ["S", "2c", 0.25, 0.25, 0.6345]]}}, "values": {"formation_energy_eV_per_atom": -2.068, "energy_above_hull_meV_per_atom": 32, "cohesive_energy_eV_per_atom": 5.21, "band_gap_eV": 0.0, "states_at_fermi_level_per_eV_per_atom": 0.15, "unenhanced_sommerfeld_coefficient_mJ_per_K2_per_mol_of_atoms": 0.36, "density_g_per_cm3": 5.71, "volume_Å3_per_atom": 24.23, "magnetic_order": "none", "dimensions_of_bonding": 3, "is_polar": false, "nearest_neighbours_Å": {"Se–Se": 2.93, "La–S": 2.95}, "neighbours": {"La": "5 S (1 at 2.95 and 4 at 3.01 Å) and 4 Se at 3.18 Å", "Se": "4 Se at 2.93 Å and 4 La at 3.18 Å", "S": "5 La (1 at 2.95 and 4 at 3.01 Å)"}, "lowest_mixture_of_other_formulas": [{"formula": "LaS2", "space_group": "Pnma", "share_of_atoms": 0.5, "formation_energy_eV_per_atom": -2.15, "structure_is_from": "the Materials Project"}, {"formula": "LaSe2", "space_group": "P2_1/c", "share_of_atoms": 0.5, "formation_energy_eV_per_atom": -2.02, "structure_is_from": "the Materials Project"}], "energy_above_that_mixture_meV_per_atom": 17}, "notes_on_the_results": {"notes": ["Through its 4 Se and 5 S, La shares faces with 4 La, edges with 8 La, and corners with 4 La.", "The crystal lies 32 meV per atom above another structure of this formula, one from the Materials Project in space group P2_1/c. That structure has a formation energy of −2.100 eV per atom and 24.6 Å³ per atom, and is listed with 12 atoms in its primitive cell. On its own mesh of k-points, that structure's gap is 0.2 eV in r²SCAN (a full calculation, which looks between those k-points, may find it up to 1 eV narrower, or closed).", "No lower state came from starting with parallel spins. The first, coarse run had moments, which died in the relaxation."]}, "run_times": {"relaxation_and_ground_state": ["The learned potential PET-MAD, first guess at the structure, which DFT may not use (6 atoms): 10 s on 4 vCPUs (Intel Xeon).", "r²SCAN single point, 5 runs (6 atoms): from 8 s (216 k-points, light settings) to 13 s (576 k-points) on 4 vCPUs, summing to 51 s.", "r²SCAN relaxation, 3 runs (6 atoms, 4 steps): from 6 s (294 k-points, spin-polarised) to 17 s (576 k-points) on 16 vCPUs (AMD EPYC), summing to 35 s.", "r²SCAN single point with band energies (6 atoms, 294 k-points, bands at 160 k-points): 13 s on 4 vCPUs (AMD EPYC).", "Together these used 14 vCPU-minutes."]}}